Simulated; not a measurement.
{"formula": "Cs5TcO4F2", "space_group": "Amm2", "property": "magnetic ground state among collinear orders", "method": {"name": "r²SCAN+rVV10", "program": "dft", "known_error": "On insulators without a U in our tests, it told rightly whether a magnet has a net moment or is an antiferromagnet in 124 of 135, missed measured ordered moments by 0.4 μB on average, and gave an order to 9 of 22 that really have none. Its competing phases and elements may have used any of our builds. Put on one zero, their energies agreed within 0.13 meV per atom in nine of ten, but about one magnetic run in fifty ended in another state."}, "notes": ["The moments are spins alone, and a site's is that within a sphere whose radius is about 0.4 of its atom's shortest bond. That holds only a third to three quarters of a 4d or 5d ion's spin.", "A label such as O1 counts that element's sites, in the structure's order.", "Without a U, the gap in r²SCAN+rVV10 of a compound with moments on an open d shell can be several times too narrow."], "caution": "Some of these results are doubtful; see the notes after them.", "structure": {"cell": {"a": 8.402, "b": 10.399, "c": 6.941}, "sites": [["Cs", "2a", 0, 0, 0], ["Cs", "8f", 0.2652, 0.1821, 0.4928], ["Tc", "2b", 0.5, 0, -0.0052], ["O", "4c", 0.3232, 0, 0.1484], ["O", "4e", 0.5, 0.1385, 0.8299], ["F", "4d", 0, 0.2314, 0.7486]], "relaxed_in": "r²SCAN+rVV10", "starting_structure": "a calculated one from the Alexandria database"}, "values": {"magnetic_order": "antiferromagnetic", "kind_of_order_is_decided_in_this_method": false, "net_moment_μB_per_formula_unit": 0.0, "site_moments_μB": {"Tc": [0.89, -0.89], "O1": [0.11, -0.11], "O2": [0.12, -0.12]}, "list_of_orders": [{"order": "the ground state's order (spins opposed in half of the Tc–Tc pairs at 6.25 Å and none at 8.40 Å)", "energy_meV_per_magnetic_atom": -0.5}, {"order": "spins opposed in half of the Tc–Tc pairs at 6.25 Å and all at 8.40 Å", "energy_meV_per_magnetic_atom": -0.4}, {"order": "spins opposed in none of the Tc–Tc pairs at 6.25 Å and all at 8.40 Å", "energy_meV_per_magnetic_atom": 0.0}, {"order": "parallel spins", "energy_meV_per_magnetic_atom": 0}, {"order": "spins opposed in all of the Tc–Tc pairs at 6.25 Å and none at 8.40 Å", "energy_meV_per_magnetic_atom": 0.1}]}, "ground_state": {"method": "r²SCAN+rVV10", "program": "dft", "energy_above_hull_meV_per_atom": 41}, "notes_on_the_results": {"notes": ["By their coarse meshes of k-points, the list's energies can be several meV off.", "The lowest orders that were compared lie within 1 meV per magnetic atom of each other, so in this method the crystal would order only below about 10 K, if at all, unless other pairs of spins couple more strongly.", "The magnetic order is undecided, since the lowest states are too close to rank with confidence. One of them has a net moment of 2.0 μB per formula unit, and the values are for another. Spins are opposed in half of the Tc–Tc pairs at 6.25 Å and in all at 6.94 Å. The spins form alternating (011) layers, 5.8 Å apart. With its spins parallel, the net moment is 2.00 μB per formula unit, which counts the spin outside the spheres too.", "This is the lowest state found from seven collinear starts. The list's distances and energies, per Tc, are from rougher runs with fewer k-points, on the structure relaxed from parallel spins. With the full k-points, and relaxed only where that promised a gain, this state lies 0.5 meV per Tc below parallel spins. Relaxing this order promised next to no gain, so its structure is the one to which the parallel start relaxed. In the rougher runs, an opposed order at +0.2 meV per Tc has a gap in r²SCAN+rVV10 that is 0.06 eV wider than parallel spins'. The list leaves out further states, from +0.2 up."]}}